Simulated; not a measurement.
{"formula": "CuGeO3", "space_group": "Pmma", "property": "relaxed structure and formation energy", "method": {"name": "r²SCAN+rVV10", "program": "our DFT code", "known_error": "On layered crystals in our tests, it missed measured formation enthalpies by 0.08 eV per atom and volumes by 1.9% on average. Its competing phases and elements may have used any of our builds. Put on one zero, their energies agreed within 0.13 meV per atom in nine of ten, but about one magnetic run in fifty ended in another state."}, "notes": ["A learned potential took the relaxation's first steps, and DFT finished it. No distortion of lower symmetry was looked for, except any that an order of spins or orbitals brings, so the crystal may be unstable against one.", "The hull is built from a list of measured and predicted phases of these elements, in the same method. Most of those were relaxed by a learned potential and then loosely by DFT, which in a few left the potential's cell as it was.", "In our tests the cohesive energies of 22 transition metals missed by 0.4 eV per atom on average, and a compound carries its elements' errors in proportion.", "A label such as O1 counts that element's sites, in the structure's order.", "The formation energy is relative to fcc Cu, diamond Ge and O₂ molecules.", "The relaxed crystal is itself among the listed phases, one from the Materials Project.", "Its gap is called direct or indirect in the zone of the magnetic cell, which is twice as large as the crystal's primitive cell and folds its bands.", "Without a U, the gap in r²SCAN+rVV10 of a compound with moments on an open d shell can be several times too narrow.", "r²SCAN+rVV10 can choose the wrong magnetic order, or give one to a crystal that really has none."], "structure": {"cell": {"a": 8.23, "b": 2.947, "c": 4.819}, "sites": [["Cu", "2a", 0, 0, 0], ["Ge", "2f", 0.25, 0.5, 0.4337], ["O", "2e", 0.25, 0, 0.6403], ["O", "4j", 0.0776, 0.5, 0.2222]], "relaxed_in": "r²SCAN+rVV10", "before_relaxation": {"source": "a calculated one from the Materials Project", "space_group": "Pbam", "cell": {"a": 8.694, "b": 9.837, "c": 11.941}, "sites": [["Cu", "2a", 0, 0, 0], ["Cu", "2b", 0, 0, 0.5], ["Cu", "2c", 0, 0.5, 0], ["Cu", "2d", 0, 0.5, 0.5], ["Cu", "4e", 0, 0, 0.2479], ["Cu", "4f", 0, 0.5, 0.2506], ["Ge", "8i", 0.2473, 0.2065, 0.125], ["Ge", "8i", 0.2498, 0.7063, 0.3746], ["O", "4g", 0.2477, 0.8087, 0], ["O", "4h", 0.2496, 0.8081, 0.5], ["O", "8i", 0.0727, 0.1122, 0.1242], ["O", "8i", 0.0812, 0.6049, 0.375], ["O", "8i", 0.0827, 0.1033, 0.3737], ["O", "8i", 0.0917, 0.5966, 0.1255], ["O", "8i", 0.2484, 0.8096, 0.2499]]}}, "values": {"formation_energy_eV_per_atom": -1.402, "energy_above_hull_meV_per_atom": 61, "cohesive_energy_eV_per_atom": 4.75, "band_gap_eV": 1.65, "gap_is_direct": false, "least_direct_gap_eV": 1.96, "density_g_per_cm3": 5.23, "volume_Å3_per_atom": 11.69, "magnetic_order": "antiferromagnetic", "kind_of_order_is_decided_in_this_method": true, "net_moment_μB_per_formula_unit": 0.0, "dimensions_of_bonding": 3, "is_polar": false, "nearest_neighbours_Å": {"Ge–O": 1.75, "Cu–O": 1.93}, "neighbours": {"Cu": "6 O (4 at 1.93 and 2 at 2.69 Å) [CuO₄ square, angles 80 to 100°]", "Ge": "4 O (2 at 1.75 and 2 at 1.78 Å) [GeO₄ tetrahedron]", "O1": "2 Ge at 1.78 Å (112° apart) and 2 Cu at 2.69 Å", "O2": "1 Ge at 1.75 Å and 2 Cu at 1.93 Å"}, "shortest_distances_of_other_pairs_Å": {"Cu–Cu": 2.95, "Ge–Ge": 2.95, "Cu–Ge": 3.28}, "lowest_mixture_of_other_formulas": [{"formula": "GeO2", "space_group": "P4_2/mnm", "share_of_atoms": 0.6, "formation_energy_eV_per_atom": -1.903, "structure_is_from": "the Materials Project"}, {"formula": "CuO", "space_group": "C2/c", "share_of_atoms": 0.4, "formation_energy_eV_per_atom": -0.803, "structure_is_from": "the Materials Project"}], "energy_above_that_mixture_meV_per_atom": 61}, "measured": ["Measured at an unlisted temperature: a = 8.470 Å, b = 2.941 Å and c = 4.810 Å (Monatshefte für Chemie 98, 1352, 1967; COD 1539510). The relaxed volume is 2.5% smaller. In the measured cell, the relaxed fractional coordinates put every atom within 0.06 Å of its measured place.", "The measured optical gap is about 3.5 eV, at an unstated temperature, from the absorption edge, taken here to be of the form with space group Pmma (quoted by Otto, arXiv:1705.00526, 2017).", "Measurements find no magnetic order, by magnetic susceptibility, on a single crystal (with a spin-Peierls singlet ground state; Chen et al., Nature Communications, 2021).", "The measured pressure of the first change of structure is about 6 GPa, to a phase believed to be monoclinic, by Raman scattering, on a single crystal (van Loosdrecht et al., arXiv:cond-mat/9612167, 1996).", "The measured melting point is 1446 K (quoted by Denisov et al., 2013).", "The measured highest Raman-active phonon that isn't an LO mode is 880 cm⁻¹, at room temperature, by Raman spectroscopy, on a powder (Meibohm et al., arXiv:0903.3901, 2009).", "The measured elastic constant C₃₃ is 74 GPa, by ultrasound (quoted by Werner et al., arXiv:cond-mat/9810038, 1998). In this crystal's measurements the axes have been renamed where needed, so that they should be the calculated cell's. The papers may name them otherwise.", "Measured: band gap 3.5 eV (orthorhombic chain germanate, optical absorption).", "Measured on Cu6Ge6O18 (dehydrated dioptase type, R-3): band gap 3.47 eV (powder, 300 K, UV-VIS reflectance).", "Measured: density 5.11 g/cm³.", "Measured: density 5.1 g/cm³ (300 K).", "Measured: volume 11.98 Å³/atom (diffraction).", "Measured: volume 11.95 Å³/atom (diffraction)."], "notes_on_the_results": {"notes": ["The crystal's relaxation began in space group Pbam with 80 atoms in the primitive cell, and ended within 0.03 Å of the higher symmetry of space group Pmma.", "Through its 6 O, Cu shares edges with 2 Cu, and corners with 2 Cu (Cu–O–Cu 100°) and 8 Ge. Through its 4 O, Ge shares corners with 8 Cu and 2 Ge (Ge–O–Ge 112°).", "The strongest bonds, judged by their lengths, form layers, but the longer bonds between those, of which the shortest is Cu–O at 2.69 Å, add up to enough for the network to count as three-dimensional. They wouldn't if all were about 0.1 Å longer, so calling it three-dimensional says little about how firmly the layers hold.", "An estimate puts this formula's other structure higher. It rests on a stored DFT result in VASP's r²SCAN+rVV10, shifted by a fit to the scale of our DFT code's r²SCAN+rVV10. Only the shift depends on a structure that a learned potential relaxed. The nearest is in space group P2_1/c, and is estimated to lie about 20 meV per atom higher."]}, "run_times": {"relaxation_and_ground_state": ["The learned potential PET-MAD, first guess at the structure, which DFT may not use (80 atoms): 21 s on 4 vCPUs (AMD EPYC).", "Our DFT code, r²SCAN+rVV10 single point, 59 runs: from 7 s (80 atoms, 12 k-points, light settings) to 84 s (160 atoms, 8 k-points, spin-polarised, light settings) on 16 vCPUs, summing to 31 min.", "Our DFT code, r²SCAN+rVV10 relaxation, 5 runs (80 atoms, spin-polarised): from 54 s (54 k-points, 2 steps) to 2.2 min (12 k-points, 7 steps) on 16 vCPUs (AMD EPYC), summing to 7.4 min.", "Our DFT code, r²SCAN+rVV10 single point with band energies, 3 runs (20 atoms, 180 k-points, spin-polarised): from 13 s (bands at 20 k-points) to 18 s (bands at 71 k-points) on 16 vCPUs (AMD EPYC), summing to 46 s.", "Together these used 11 vCPU-hours."]}}